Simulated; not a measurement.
{"formula": "RbNaIn2Br6", "space_group": "R3", "property": "relaxed structure and formation energy", "method": {"name": "r²SCAN+rVV10", "program": "dft"}, "notes": ["The hull is built from a list of measured and predicted phases of these elements, in the same method. Most of those were relaxed by a learned potential and then loosely by DFT, which in a few left the potential's cell as it was.", "A label such as In1 counts that element's sites, in the structure's order.", "The formation energy is relative to bcc Rb, bcc Na, fcc In and solid Br₂.", "Our list of phases has no other structure of this formula, so none was compared.", "The gap of a halide in r²SCAN+rVV10 is typically 25 to 35% too narrow, by our tests."], "caution": "Some of these results are doubtful; see the notes after them.", "structure": {"cell": {"a": 8.004, "c": 18.543}, "sites": [["Rb", "3a", 0, 0, 0], ["Na", "3a", 0, 0, 0.4467], ["In", "3a", 0, 0, 0.2399], ["In", "3a", 0, 0, 0.7474], ["Br", "9b", 0.0397, 0.4333, -0.0043], ["Br", "9b", 0.0614, 0.6795, 0.8257]], "relaxed_in": "r²SCAN+rVV10", "before_relaxation": {"source": "a calculated one from the Alexandria database", "space_group": "R3", "cell": {"a": 8.043, "c": 19.632}, "sites": [["Rb", "3a", 0, 0, 0], ["Na", "3a", 0, 0, 0.4862], ["In", "3a", 0, 0, 0.2844], ["In", "3a", 0, 0, 0.7834], ["Br", "9b", 0.0441, 0.4284, 0.0408], ["Br", "9b", 0.0588, 0.6863, 0.8768]]}}, "values": {"formation_energy_eV_per_atom": -1.272, "energy_above_hull_meV_per_atom": 64, "cohesive_energy_eV_per_atom": 2.89, "band_gap_eV": 1.67, "gap_is_direct": false, "least_direct_gap_eV": 1.91, "density_g_per_cm3": 3.96, "volume_Å3_per_atom": 34.29, "magnetic_order": "none", "dimensions_of_bonding": 3, "is_polar": true, "nearest_neighbours_Å": {"In–Br": 2.69, "Na–Br": 3.06, "Rb–Br": 3.32}, "neighbours": {"Rb": "6 Br (3 at 3.32 and 3 at 3.70 Å) [3 more Br at 4.30 Å]", "Na": "6 Br (3 at 3.06 and 3 at 3.10 Å)", "In1": "6 Br (3 at 2.69 and 3 at 2.71 Å) [InBr₆ octahedron, angles 86 to 96°]", "In2": "6 Br (3 at 3.11 and 3 at 3.19 Å) [InBr₆ octahedron, angles 77 to 101°]", "Br1": "2 In at 2.71 and 3.11 Å, 1 Na at 3.06 Å and 1 Rb at 3.32 Å", "Br2": "2 In at 2.69 and 3.19 Å, 1 Na at 3.10 Å and 1 Rb at 3.70 Å"}, "shortest_distances_of_other_pairs_Å": {"Na–In": 3.83}, "lowest_mixture_of_other_formulas": [{"formula": "RbInBr3", "space_group": "P-3", "share_of_atoms": 0.5, "formation_energy_eV_per_atom": -1.4, "structure_is_by_analogy": true}, {"formula": "NaBr", "space_group": "Fm-3m", "share_of_atoms": 0.2, "formation_energy_eV_per_atom": -1.8, "structure_is_from": "the Materials Project"}, {"formula": "InBr3", "space_group": "C2/m", "share_of_atoms": 0.167, "formation_energy_eV_per_atom": -1.007, "structure_is_from": "the Materials Project"}, {"formula": "In7Br9", "space_group": "Pa-3", "share_of_atoms": 0.133, "formation_energy_eV_per_atom": -0.812, "structure_is_from": "the Materials Project"}], "energy_above_that_mixture_meV_per_atom": 64}, "notes_on_the_results": {"notes": ["DFT reaches this structure both by itself and after a learned potential has taken the relaxation's first steps. No distortion of lower symmetry was looked for, except any that an order of spins or orbitals brings, so the crystal may be unstable against one.", "The crystal's relaxation moved far from the starting structure.", "Through its 6 Br, Na shares a face with 1 In, edges with 3 In, and corners with 3 In. Through its 6 Br, In1 shares a face with 1 Na, and corners with 3 Na and 6 In (In–Br–In 138 to 151°). Through its 6 Br, In2 shares edges with 3 Na, and corners with 6 In (In–Br–In 138 to 151°). That count leaves out Rb.", "No moments survive from a start with parallel spins.", "The band gap is indirect, from the zone-boundary point k = (0, 0.5, 1) to the zone-boundary point k = (0.5, 0, 0.5). The least direct gap lies at the zone-boundary point k = (0.5, 0, 0.5). Here k is in the reciprocal axes of the conventional cell."], "on_the_method": {"known_error": "On compounds with a large volume per atom in our tests, it missed measured formation enthalpies by 0.06 eV per atom and volumes by 1.7% on average. Its competing phases and elements may have used any of our builds. Put on one zero, their energies agreed within 0.13 meV per atom in nine of ten, but about one magnetic run in fifty ended in another state."}}, "run_times": {"relaxation_and_ground_state": ["The learned potential PET-MAD, first guess at the structure, which DFT may not use (10 atoms): 15 s on 4 vCPUs (AMD EPYC).", "r²SCAN+rVV10 single point, 2 runs (10 atoms, 3×3×3 k-mesh, spin-polarised): 15 to 17 s each on 4 vCPUs (Intel Xeon).", "r²SCAN+rVV10 relaxation, 3 runs (10 atoms): from 14 s (3×3×3 k-mesh, 2 steps) to 36 s (3×3×3 k-mesh, 10 steps) on 4 vCPUs (Intel Xeon), summing to 78 s.", "r²SCAN+rVV10 relaxation (10 atoms, 5×5×5 k-mesh, 2 steps): 8 s on 16 vCPUs (AMD EPYC).", "r²SCAN+rVV10 single point with band energies, 2 runs (10 atoms, 3×3×3 k-mesh): 7 s (bands at 48 k-points) and 8 s (bands at 45 k-points) on 16 vCPUs (Intel Xeon).", "Together these used 14 vCPU-minutes."]}}